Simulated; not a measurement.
{"formula": "CaPdBN", "space_group": "P4/nmm", "property": "plasma frequency and Fermi velocity", "method": {"name": "r²SCAN", "program": "The DFT code and BoltzTraP2 26.3.1", "known_error": "In our tests on 28 metals, its plasma frequencies missed the measured ones by 13% in the median and were mostly too high, most of all in the magnets Fe and FeSn, at 1.7 and 2.6 times the measured."}, "notes": ["BoltzTraP2 interpolated the bands from 2916 irreducible k-points. The sums over the Fermi surface are at 300 K, without spin–orbit coupling. The plasma frequency is Drude's, unscreened. All electrons are taken to have one mean free path λ, which isn't calculated. Correlations that make electrons heavier are left out."], "caution": "The crystal's structure or ground state is in some doubt; see the notes after the results.", "values": {"plasma_frequency_eV": 1.65, "rms_fermi_velocity_1e5_m_per_s": 3.92, "resistivity_times_mean_free_path_1e-16_ohm_m2": 77.3, "lowest_plasma_frequency_eV": 0.85, "highest_plasma_frequency_eV": 1.94, "resistivity_times_mean_free_path_along_best_axis_1e-16_ohm_m2": 58.5, "resistivity_times_mean_free_path_along_worst_axis_1e-16_ohm_m2": 217}, "structure": {"origin_choice": 2, "cell": {"a": 3.764, "c": 7.604}, "sites": [["Ca", "2c", 0.25, 0.25, 0.3409], ["Pd", "2a", 0.75, 0.25, 0], ["B", "2c", 0.25, 0.25, 0.8326], ["N", "2c", 0.25, 0.25, 0.6538]], "relaxed_in": "r²SCAN", "starting_structure": "a calculated one from the Materials Cloud three-dimensional crystals database, as copied in the data set Massive Atomic Diversity"}, "ground_state": {"method": "r²SCAN", "program": "dft", "energy_above_hull_meV_per_atom": 11, "magnetic_order": "none"}, "notes_on_the_results": {"notes": ["The plasma frequency is 1.94 eV in the ab plane and 0.85 along c, with a root mean square of 1.65.", "The resistivity times λ is 58.5 × 10⁻¹⁶ Ω m² in the ab plane and 217 along c, with a harmonic mean of 77.3.", "The remaining notes are on the crystal's structure and ground state.", "The ground state's bands, in r²SCAN, touch or overlap only slightly, and that functional can close a real gap."]}, "run_times": {"this_property": ["r²SCAN single point with band energies, 2 runs (8 atoms, 432 k-points): 5 s (bands at 75 k-points) and 9 s (bands at 192 k-points) on 4 vCPUs (AMD EPYC).", "r²SCAN single point with band energies, 8 runs (8 atoms, 432 k-points): from 4 s (bands at 320 k-points) to 30 s (bands at 1,458 k-points) on 16 vCPUs, summing to 99 s.", "BoltzTraP2, band interpolation and Boltzmann transport, 5 runs (8 atoms, 3 bands): from 4 s (192 irreducible k-points) to 69 s (2,916 irreducible k-points) on 4 vCPUs (AMD EPYC), summing to 95 s.", "Together these used 34 vCPU-minutes."]}}